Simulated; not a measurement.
{"formula": "Lu2Mo3O12", "space_group": "C2/c", "property": "phonon spectrum", "method": {"name": "harmonic phonons by finite displacements in r²SCAN", "program": "The DFT code for the forces and phonopy 4.13 for the interpolation, with our own scripts for the force constants and sums", "known_error": "In our tests of r²SCAN on insulators without moments, the highest optical frequency at Γ, without any longitudinal shift, was typically 1.3% from the measured one (91 crystals) and the entropy at 298 K 1.2% (62), with nine in ten within about 6 and 4%, but one soft polar mode was 30% too low."}, "notes": ["The force constants are from frozen waves at 6 distinct wavevectors, on a superlattice that is at least 13 Å across.", "The LO–TO splitting is from Born charges and ε∞ found by perturbation theory with r²SCAN.", "The optical frequencies at Γ are without the shift of the longitudinal modes.", "The sums over the modes are given whether or not the crystal survives to each temperature, and leave out anharmonicity and thermal expansion.", "An instability between the calculated wavevectors could be missed, as could a weak one to a uniform strain.", "The Debye temperature is that of a Debye spectrum with the same mean frequency, and can lie far from the usual one, which rests on the sound waves.", "The dispersion's lines are in the reciprocal axes of the conventional cell, and run from Γ up to the wave that doubles the primitive cell. A point with * is interpolated, which is least sure for the lowest branches, and can make a real mode imaginary. At ζ = 0 the longitudinal modes have their shift for that direction. Only the lowest and the highest modes are listed, and … stands for the rest.", "Wavevectors q are in the reciprocal axes of the conventional cell. After ≡ comes the shortest equivalent one.", "The remaining notes are on the crystal's structure and ground state.", "In a wide-gap oxide of Ti, V, Nb, Ta, Mo or W, the gap in r²SCAN is typically 0 to 15% below the measured edge of absorption, by our tests."], "structure": {"cell": {"a": 7.421, "b": 11.173, "c": 11.193, "beta": 109.12}, "sites": [["Lu", "8f", 0.1669, 0.123, 0.0902], ["Mo", "4e", 0, 0.8716, 0.25], ["Mo", "8f", 0.1492, 0.388, 0.5594], ["O", "8f", 0.0569, 0.4613, 0.9159], ["O", "8f", 0.0515, 0.2809, 0.4439], ["O", "8f", 0.1299, 0.207, 0.8934], ["O", "8f", 0.133, 0.0463, 0.457], ["O", "8f", 0.1729, 0.0381, 0.7205], ["O", "8f", 0.2348, 0.313, 0.7067]], "relaxed_in": "r²SCAN", "starting_structure": "a guess, made by putting other elements into another crystal's structure, and relaxing or resizing it with learned potentials"}, "values": {"has_imaginary_modes": false, "highest_frequency_cm-1": 959, "optical_frequencies_at_gamma_cm-1": [53, 64, 80, 82, 95, 97, 105, 106, 108, 110, 112, 120, 122, 123, 125, 127, 127, 141, 150, 155, 162, 164, 165, 168, 176, 176, 191, 193, 204, 206, 212, 212, 214, 214, 233, 236, 237, 248, 249, 256, 273, 279, 279, 283, 289, 305, 307, 315, 317, 327, 327, 333, 337, 349, 356, 360, 363, 380, 380, 384, 397, 397, 406, 406, 413, 413, 413, 413, 423, 425, 433, 477, 485, 500, 503, 673, 674, 727, 734, 737, 738, 752, 756, 758, 768, 793, 800, 823, 827, 851, 864, 877, 906, 914, 915, 919, 922, 927, 928], "highest_longitudinal_frequency_at_gamma_cm-1": 959, "frequencies_at_zone_boundary_cm-1": {"q = (0, 0, 1/2)": [35, 35, 37, 37, 69, 69, 89, 89, 103, 103, 103, 103, 105, 105, 119, 119, 124, 124, 135, 135, 146, 146, 157, 157, 170, 170, 175, 175, 191, 191, 198, 198, 208, 208, 221, 221, 228, 228, 239, 239, 250, 250, 255, 255, 278, 278, 293, 293, 299, 299, 322, 322, 330, 330, 342, 342, 349, 349, 369, 369, 378, 378, 393, 393, 401, 401, 411, 411, 416, 416, 419, 419, 426, 426, 482, 482, 502, 502, 674, 674, 735, 735, 743, 743, 747, 747, 777, 777, 797, 797, 841, 841, 869, 869, 906, 906, 913, 913, 925, 925, 934, 934], "q = (1/2, 1/2, 1/2)": [44, 62, 69, 74, 82, 84, 91, 93, 95, 97, 102, 102, 104, 112, 115, 120, 122, 122, 129, 135, 138, 139, 156, 156, 164, 169, 170, 172, 185, 190, 191, 202, 204, 206, 209, 219, 224, 225, 236, 236, 254, 255, 263, 267, 269, 275, 276, 297, 303, 309, 314, 322, 331, 334, 336, 342, 356, 358, 360, 367, 371, 390, 400, 404, 404, 408, 410, 414, 416, 419, 424, 428, 435, 441, 460, 461, 498, 500, 695, 696, 723, 724, 731, 733, 744, 767, 770, 797, 803, 807, 827, 828, 844, 876, 886, 900, 910, 921, 925, 929, 934, 944], "q = (1, 0, 0) ≡ (0, 1, 0)": [49, 61, 63, 77, 80, 87, 90, 93, 95, 95, 99, 104, 105, 107, 107, 116, 118, 119, 122, 124, 138, 140, 146, 148, 160, 166, 171, 172, 175, 185, 192, 196, 197, 204, 205, 207, 224, 226, 233, 235, 239, 249, 260, 261, 276, 294, 298, 305, 308, 320, 322, 324, 328, 337, 342, 346, 359, 366, 371, 372, 378, 390, 390, 396, 397, 402, 406, 406, 418, 422, 425, 428, 433, 438, 473, 481, 500, 501, 670, 674, 726, 731, 736, 740, 743, 757, 762, 795, 800, 811, 836, 845, 848, 856, 877, 885, 911, 920, 922, 936, 943, 953], "q = (1/2, 1/2, 0)": [53, 55, 67, 68, 78, 85, 90, 91, 94, 98, 100, 102, 107, 112, 119, 121, 123, 128, 132, 134, 137, 139, 153, 156, 161, 163, 170, 176, 181, 191, 196, 196, 201, 208, 213, 224, 226, 227, 230, 245, 250, 256, 257, 263, 270, 275, 280, 296, 306, 307, 310, 321, 335, 339, 340, 346, 351, 356, 359, 367, 371, 387, 394, 400, 402, 408, 411, 416, 417, 422, 425, 430, 432, 444, 458, 462, 497, 500, 692, 704, 712, 728, 733, 743, 746, 757, 764, 793, 801, 813, 832, 842, 851, 854, 895, 895, 913, 920, 926, 931, 935, 941], "q = (1, 0, 1/2) ≡ (0, 1, 1/2)": [61, 61, 69, 69, 77, 77, 93, 93, 99, 99, 102, 102, 106, 106, 110, 110, 120, 120, 124, 124, 132, 132, 152, 152, 164, 164, 170, 170, 179, 179, 190, 190, 199, 199, 212, 212, 226, 226, 233, 233, 245, 245, 266, 266, 279, 279, 305, 305, 315, 315, 322, 322, 328, 328, 339, 339, 364, 364, 376, 376, 383, 383, 393, 393, 400, 400, 410, 410, 416, 416, 425, 425, 434, 434, 477, 477, 500, 500, 671, 671, 733, 733, 744, 744, 746, 746, 762, 762, 820, 820, 837, 837, 853, 853, 879, 879, 914, 914, 930, 930, 948, 948]}, "dispersion_cm-1": {"(ζ, 0, 0)": {"ζ = 0": [0, 0, 0, 53, 65, 80, 82, 95, 97, 105, 106, 108, 112, 113, 120, 122, 123, "…", 915, 922, 927, 928, 931], "ζ = 1/2*": [45, 48, 62, 72, 79, 80, 86, 89, 93, 97, 102, 103, 111, 115, 120, "…", 919, 923, 925, 937, 940], "ζ = 1": [49, 61, 63, 77, 80, 87, 90, 93, 95, 95, 99, 104, 105, 107, 107, "…", 920, 921, 936, 943, 953]}, "(0, ζ, 0)": {"ζ = 0": [0, 0, 0, 53, 65, 80, 82, 95, 97, 105, 106, 108, 110, 113, 120, 122, 123, "…", 915, 919, 926, 927, 959], "ζ = 1/2*": [28, 40, 57, 67, 69, 75, 89, 91, 96, 98, 102, 109, 110, 113, 115, "…", 917, 921, 932, 938, 956], "ζ = 1": [49, 61, 63, 77, 80, 87, 90, 93, 95, 95, 99, 104, 105, 107, 107, "…", 920, 921, 936, 943, 953]}, "(0, 0, ζ)": {"ζ = 0": [0, 0, 0, 53, 65, 80, 82, 95, 97, 105, 106, 108, 112, 112, 120, 123, 123, 125, "…", 915, 922, 927, 928, 937], "ζ = 1/4*": [18, 19, 38, 48, 55, 82, 84, 97, 98, 99, 105, 106, 108, 110, 118, "…", 914, 923, 926, 931, 936], "ζ = 1/2": [35, 35, 37, 37, 69, 69, 89, 89, 103, 103, 103, 103, 105, 105, 119, 119, 124, 124, 135, 135, 146, 146, 157, 157, 170, 170, 175, 175, 191, 191, "…", 869, 869, 906, 906, 913, 913, 925, 925, 934, 934]}}, "density_of_states": {"bin_width_cm-1": 50, "percent_of_modes": [1, 8, 12, 10, 9, 7, 8, 8, 10, 3, 1, 0, 0, 2, 5, 3, 4, 3, 6, 0]}, "mean_frequency_cm-1": 385, "mean_frequency_by_element_cm-1": {"Lu": 122, "Mo": 286, "O": 454}, "debye_temperature_of_the_mean_frequency_K": 739, "widest_gap_cm-1": 166, "branch_groups": [{"branches": 74, "range_cm-1": [0, 446], "kinetic_energy_percent": {"O": 64, "Mo": 20, "Lu": 16}}, {"branches": 4, "range_cm-1": [457, 504], "kinetic_energy_percent": {"O": 96}}, {"branches": 24, "range_cm-1": [670, 959], "kinetic_energy_percent": {"O": 86, "Mo": 14}}], "zero_point_energy_meV_per_atom": 71.6, "vibrational_free_energy_meV_per_atom": {"50 K": 71, "100 K": 69, "200 K": 59, "298 K": 42, "600 K": -47, "1000 K": -219}, "vibrational_entropy_J_per_K_mol_atoms": {"50 K": 1.7, "100 K": 5.7, "200 K": 13.8, "298 K": 20.5, "600 K": 35.0, "1000 K": 47.0}, "isochoric_heat_capacity_J_per_K_mol_atoms": {"50 K": 3.5, "100 K": 8.5, "200 K": 14.9, "298 K": 18.4, "600 K": 22.7, "1000 K": 24.0}, "isochoric_specific_heat_at_298_K_J_per_g_K": 0.377, "mean_on_site_force_constant_N_per_m": {"Lu": 193, "Mo": 852, "O": 257}, "rms_displacement_along_one_axis_at_298_K_Å": {"Lu": 0.073, "Mo": 0.078, "O": 0.098}, "rms_displacement_along_one_axis_at_0_K_Å": {"Lu": 0.031, "Mo": 0.035, "O": 0.059}, "rms_displacement_by_axis_at_298_K_Å": {"Lu": {"a": 0.072, "b": 0.074, "c": 0.072}, "Mo": {"a": 0.071, "b": 0.08, "c": 0.085}, "O": {"a": 0.097, "b": 0.098, "c": 0.098}}}, "ground_state": {"method": "r²SCAN", "program": "dft", "energy_above_hull_meV_per_atom": 8, "magnetic_order": "none"}, "notes_on_the_results": {"notes": ["The zone's boundary is listed only where a wave doubles the cell. The softest mode there has 42% of its kinetic energy on Lu, 36% on Mo and 22% on O, and moves the atoms mostly along a.", "The remaining notes are on the crystal's structure and ground state.", "The crystal lies 8 meV per atom above another structure of this formula, one from the Materials Project in space group Pbcn."]}, "run_times": {"this_property": ["r²SCAN single point (34 atoms, 24 k-points): 28 s on 4 vCPUs (Intel Xeon).", "r²SCAN single point, 232 runs: from 8 s (34 atoms, 24 k-points) to 72 s (68 atoms, 12 k-points) on 16 vCPUs, summing to 88 min.", "r²SCAN DFPT permittivity and Born charges with their ground state (34 atoms, 24 k-points, further k-points of its own for the field's response): 22 s on 16 vCPUs (AMD EPYC).", "phonopy, phonon spectrum and thermal properties from given force constants (34 atoms): 33 s on 4 vCPUs (Intel Xeon).", "phonopy, phonon density of states from given force constants (34 atoms): 9 s on 4 vCPUs (Intel Xeon).", "phonopy, phonon dispersion from given force constants (34 atoms): 2 s on 4 vCPUs (Intel Xeon).", "Together these used 24 vCPU-hours."]}}